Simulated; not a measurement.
{"formula": "V3W3B4", "space_group": "Amm2", "property": "Bader charges", "method": {"name": "r²SCAN, with Bader's analysis of the density", "program": "our DFT code", "known_error": "In our tests on over 100 crystals, our DFT code's and VASP's mean charges of an element differed by 0.01 e in the median, and by about 0.3 e at most, in perchlorates, where our DFT code's match a calculation with all the electrons."}, "notes": ["Sites are numbered by element in the order of the structure's list, and are given only where an element's atoms differ by 0.05 e or more.", "A Bader charge is not an oxidation state: in a salt it's usually smaller, and in an alloy it also counts how the atoms share the space.", "Our own script averages the atoms' charges, and gives any maximum of the density on a bond between two like atoms of a non-metal or metalloid to those atoms.", "Electrons between the atoms, as in an electride, count as an atom's unless the density has a maximum there.", "The values leave out spin–orbit coupling."], "values": {"mean_charges_e": {"V": 0.97, "W": 0.56, "B": -1.14}, "charges_of_unlike_sites_e": {"V1": 1.07, "V2": 0.92, "B1": -1.17, "B2": -1.12, "B3": -1.14}, "mean_basin_volumes_Å3": {"V": 9.2, "W": 13.7, "B": 9.3}}, "structure": {"cell": {"a": 3.106, "b": 8.228, "c": 8.271}, "sites": [["V", "2a", 0, 0, 0], ["V", "4e", 0.5, 0.247, 0.0721], ["W", "2a", 0, 0, 0.6457], ["W", "4d", 0, 0.1789, 0.3222], ["B", "2b", 0.5, 0, 0.2052], ["B", "2b", 0.5, 0, 0.4364], ["B", "4e", 0.5, 0.1108, 0.8265]], "relaxed_in": "r²SCAN", "starting_structure": "a calculated one from the Alexandria database"}, "ground_state": {"method": "r²SCAN", "program": "our DFT code", "energy_above_hull_meV_per_atom": 6, "magnetic_order": "none"}, "run_times": {"this_property": ["Our DFT code, r²SCAN single point with Bader charges (10 atoms, 800 k-points): 40 s on 4 vCPUs (AMD EPYC)."]}}